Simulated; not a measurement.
{"formula": "TlAlGeS3", "space_group": "P2_1/m", "property": "spin–orbit splittings at the band edges", "method": {"name": "r²SCAN with spin–orbit coupling", "program": "dft", "known_error": "In our tests on 11 semiconductors with no atom heavier than tellurium, r²SCAN's split-off energies were typically 5% under the measured ones (in Carrier and Wei, arXiv:cond-mat/0403409), while its gaps are usually too narrow, and its spin splittings have had only one test against measurement (Sakano et al., arXiv:1205.3005)."}, "notes": ["The bands, and so the gap, were made self-consistent with spin–orbit coupling, with no atom moved.", "The crystal has an inversion, which with time reversal keeps every level twofold, so no band's spins are split.", "Coordinates of k are in the reciprocal axes of the conventional cell.", "The remaining notes are on the crystal's structure and ground state.", "With spin–orbit coupling a gap in r²SCAN is usually too narrow, so it needn't be nearer the real one than the gap without."], "caution": "The crystal's structure or ground state is in some doubt; see the notes after the results.", "structure": {"cell": {"a": 8.073, "b": 3.593, "c": 10.081, "beta": 110.19}, "sites": [["Tl", "2e", 0.2228, 0.25, 0.2556], ["Al", "2e", 0.6257, 0.25, 0.1481], ["Ge", "2e", 0.1456, 0.25, 0.5592], ["S", "2e", 0.152, 0.25, 0.7917], ["S", "2e", 0.5937, 0.25, 0.9055], ["S", "2e", 0.6422, 0.25, 0.3962]], "relaxed_in": "r²SCAN", "starting_structure": "a calculated one from the Open Quantum Materials Database"}, "values": {"r²SCAN_gap_without_the_coupling_eV": 0.91, "r²SCAN_gap_with_the_coupling_eV": 0.71, "valence_top_at": "near k = (0.5, 0.1, −0.5)", "conduction_bottom_at": "near k = (0, 0.47, 0.5)", "valence_spin_splitting_meV": 0, "valence_spin_splitting_coefficient_α_eV_Å": 0, "conduction_spin_splitting_meV": 0, "conduction_spin_splitting_coefficient_α_eV_Å": 0}, "ground_state": {"method": "r²SCAN", "program": "dft", "energy_above_hull_meV_per_atom": 59, "magnetic_order": "none"}, "notes_on_the_results": {"notes": ["Without the coupling, neither edge is a threefold level that lies clear of the other bands, so no split-off energy is given.", "The remaining notes are on the crystal's structure and ground state.", "Without spin–orbit coupling, a narrow gap in r²SCAN of a compound of Sb, Te, Hg or Tl can be too wide as well as too narrow."]}, "run_times": {"this_property": ["r²SCAN+SOC single point with band energies (12 atoms, 40 k-points, with a search for the band edges over many further k-points): 16 s on 16 vCPUs (Intel Xeon)."]}}